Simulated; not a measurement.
{"formula": "CsBaPO4", "space_group": "P2_1/m", "property": "spin–orbit splittings at the band edges", "method": {"name": "r²SCAN with spin–orbit coupling", "program": "dft", "known_error": "In our tests on 11 semiconductors with no atom heavier than tellurium, r²SCAN's split-off energies were typically 5% under the measured ones (in Carrier and Wei, arXiv:cond-mat/0403409), while its gaps are usually too narrow, and its spin splittings have had only one test against measurement (Sakano et al., arXiv:1205.3005)."}, "notes": ["The bands, and so the gap, were made self-consistent with spin–orbit coupling, with no atom moved.", "The crystal has an inversion, which with time reversal keeps every level twofold, so no band's spins are split.", "Coordinates of k are in the reciprocal axes of the conventional cell.", "The remaining notes are on the crystal's structure and ground state.", "The gap in r²SCAN is typically 20 to 30% too narrow, by our tests."], "caution": "The crystal's structure or ground state is in some doubt; see the notes after the results.", "structure": {"cell": {"a": 6.177, "b": 5.785, "c": 8.19, "beta": 103.03}, "sites": [["Cs", "2e", 0.2271, 0.25, 0.4548], ["Ba", "2e", 0.2621, 0.25, 0.9562], ["P", "2e", 0.7168, 0.25, 0.8152], ["O", "2e", 0.8431, 0.25, 0.0029], ["O", "2e", 0.8861, 0.25, 0.7028], ["O", "4f", 0.4349, 0.5339, 0.2152]], "relaxed_in": "r²SCAN", "starting_structure": "a calculated one from the Alexandria database"}, "values": {"r²SCAN_gap_without_the_coupling_eV": 5.25, "r²SCAN_gap_with_the_coupling_eV": 5.25, "valence_top_at": "near k = (0, 0.33, 0)", "conduction_bottom_at": "Γ", "valence_spin_splitting_meV": 0, "valence_spin_splitting_coefficient_α_eV_Å": 0, "conduction_spin_splitting_meV": 0, "conduction_spin_splitting_coefficient_α_eV_Å": 0}, "ground_state": {"method": "r²SCAN", "program": "dft", "energy_above_hull_meV_per_atom": 27, "magnetic_order": "none"}, "notes_on_the_results": {"notes": ["Without the coupling, neither edge is a threefold level that lies clear of the other bands, so no split-off energy is given.", "The remaining notes are on the crystal's structure and ground state.", "The crystal lies 27 meV per atom above another structure of this formula, one built by analogy with a form of KBaPO₄, in space group Pnma."]}, "run_times": {"this_property": ["r²SCAN+SOC single point with band energies (14 atoms, 36 k-points, with a search for the band edges over many further k-points): 11 s on 16 vCPUs (AMD EPYC)."]}}